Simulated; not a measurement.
{"reaction": "Sc(NEtMe)3 → Sc(NEtMe)2 + NEtMe", "what": "Loss of NEtMe from tris(ethylmethylamido)scandium as a radical, in the gas", "ligands": {"NEtMe": "ethylmethylamido"}, "about": "Each species is calculated as one uncharged molecule in vacuum, in its lowest form found, whatever its form in a real solid, liquid or vapour. Molecules are chosen to fill series, and some have never been made.", "series": ["Loss of NEtMe from M(NEtMe)3 as a radical, in the gas", "Loss of X from ScX3 as a radical, in the gas", "Loss of NEtMe from Sc(NEtMe)Z2 as a radical, in the gas"], "method": {"program": "The DFT code, in Gaussian basis sets, with all electrons and scalar relativity (X2C).", "structures": "Shapes, conformers and spins were searched with the learned potential OrbMol-v2. The lowest few of each spin were then relaxed in PBE0-D3(BJ), which also gave the harmonic vibrations. That used x2c-TZVPPall on C and H, and the energies' basis on other atoms.", "energies": "Single points on those structures, each with a search for lower electronic states, in x2c-TZVPPall (quadruple zeta from K on) with added diffuse functions, and with no counterpoise correction. Open shells are unrestricted, and so is a singlet where that lowers it. Each species has the spin that is lowest in ωB97M-V, which is the main method. ωB97M(2) is a double hybrid. Its second-order term can fail badly for a partly filled d shell, above all in the first row.", "CCSD(T)": "On restricted Hartree–Fock orbitals, in x2c-TZVPPall, plus MP2's change on going to x2c-QZVPPall with added diffuse functions. Hf to Hg instead have cc-pwCVTZ-PP and cc-pwCVQZ-PP, with core potentials. The valence is correlated, with any shells just under it, and the rest is frozen. It isn't extrapolated to a complete basis.", "thermal_terms": "An ideal gas at 1 bar, of rigid rotors with PBE0-D3(BJ)'s unscaled harmonic vibrations. The entropy of modes under about 100 cm⁻¹ is damped by Grimme's formula. Only one conformer counts, so entropies and free energies of floppy molecules are rough. All the methods share these terms, and the spin–orbit shift.", "charges_and_bond_orders": "Intrinsic charges and spin populations come from the DFT code's own form of intrinsic atomic orbitals, and bond orders are Wiberg–Mayer indices in similar orbitals.", "spin_orbit_coupling": "Only degenerate radicals' first-order lowering is counted, from their PBE0 orbitals, or for a free atom from the DFT code's built-in PBE atom."}, "check_against_measurements": "This reaction counts as unchecked, as the check had too few cases like it. On 30 measured transition metals' bond enthalpies (nearly all to F, Cl or methyl, and none of them to Zr or Hf), ωB97M-V is off by a mean of 18 kJ/mol (4.8%), and passes the marks that were set beforehand.", "check_of_the_search": "Of 139 random reactions that were searched again, with 2.5 times the effort and other random starts, 0 of 263 species and 2 of 32 saddles came out over 4 kJ/mol lower. The largest fall in a barrier was 41 kJ/mol (13%). The reaction enthalpies moved by a mean of 0.1 kJ/mol (0.04%). That leaves out 1 whose repeat hadn't ended.", "products_less_reactants": {"enthalpy_at_298_K_kJ_per_mol": {"ωB97M-V": 367.3, "PBE0-D3(BJ)": 348.3, "r²SCAN-D4": 340.2, "ωB97M(2)": 364.1, "CCSD(T)": 380.5}, "agreement": "The 5 values agree on its sign. They span 40 kJ/mol, or 11% of ωB97M-V's.", "its_parts_kJ_per_mol": {"ωB97M-V electronic energy": 375.6, "spin–orbit shift": 0.0, "PBE0-D3(BJ) zero-point energy": -9.4, "heating to 298 K": 1.1}, "PBE0-D3(BJ)_entropy_at_298_K_J_per_mol_K": 206, "ωB97M-V_Gibbs_energy_at_1_bar_kJ_per_mol": {"298 K": 306, "500 K": 263, "700 K": 221}, "D3(BJ)_dispersion's_part_of_PBE0's_value_kJ_per_mol": 25.1}, "the_broken_bond_in_PBE0-D3(BJ)": {"ligand": "NEtMe", "distances_Å": {"Sc–N": 2.017}, "bond_order": 0.86, "relaxed_force_constant_N_per_m": 235, "ligand's_intrinsic_charge_e": -0.43, "ligand's_Bader_charge_e": -0.66, "electronic_energy_to_part_the_unrelaxed_fragments_kJ_per_mol": 377, "their_relaxation_afterwards_kJ_per_mol": {"the rest": -19, "the ligand": -2}}, "ceilings_on_the_rate": {"method": "A rough ceiling, as no path was searched: the equilibrium constant, times the rate at which the two products would rejoin if every collision of hard spheres 5 Å across did so, and at most kT/h. A barrier to rejoining, a change of spin or the need to line up makes the real rate lower, perhaps by powers of ten. It's the forward rate alone, in the high-pressure limit, so a small molecule at a reactor's pressure can be far slower, and a surface far faster. The rates aren't checked against measurements, and an error of 10 kJ/mol changes one 8-fold at 300 °C. The methods share their entropies, whose error can be tenfold too, and isn't in the spread.", "200 °C": {"log10_of_the_rate_per_s": {"ωB97M-V": -19.9, "PBE0-D3(BJ)": -17.8, "r²SCAN-D4": -16.9, "ωB97M(2)": -19.5, "CCSD(T)": -21.4}, "spread_across_methods_in_powers_of_ten": 4.5, "in_ωB97M-V": {"set_by": "the products' parting", "ΔH_kJ_per_mol": 366, "log10_of_the_prefactor_of_exp(−ΔH/RT)_per_s": 20.5}}, "300 °C": {"log10_of_the_rate_per_s": {"ωB97M-V": -12.8, "PBE0-D3(BJ)": -11.1, "r²SCAN-D4": -10.4, "ωB97M(2)": -12.5, "CCSD(T)": -14.0}, "spread_across_methods_in_powers_of_ten": 3.7, "in_ωB97M-V": {"set_by": "the products' parting", "ΔH_kJ_per_mol": 364, "log10_of_the_prefactor_of_exp(−ΔH/RT)_per_s": 20.4}}, "400 °C": {"log10_of_the_rate_per_s": {"ωB97M-V": -7.9, "PBE0-D3(BJ)": -6.4, "r²SCAN-D4": -5.8, "ωB97M(2)": -7.6, "CCSD(T)": -8.9}, "spread_across_methods_in_powers_of_ten": 3.1, "in_ωB97M-V": {"set_by": "the products' parting", "ΔH_kJ_per_mol": 363, "log10_of_the_prefactor_of_exp(−ΔH/RT)_per_s": 20.3}}}, "species": [{"species": "Sc(NEtMe)3", "name": "tris(ethylmethylamido)scandium", "formula": "C9H24N3Sc", "spin": "singlet", "starts_relaxed": {"by the learned potential": 48, "by DFT, until clearly higher": 2}, "in_PBE0-D3(BJ)": {"bonds_to_the_centre": [{"ligand": "NEtMe", "count": 3, "distances_Å": {"Sc–N": 2.017}, "bond_order": 0.86, "relaxed_force_constant_N_per_m": 235, "ligand's_intrinsic_charge_e": -0.43}], "angles_degrees": {"N–Sc–N": [118, 119, 120]}, "centre's_charge_e": {"intrinsic": 1.29, "Bader": 1.97}, "dipole_moment_D": 1.49, "highest_filled_level_eV": -5.49, "orbital_gap_eV": 4.8, "zero_point_energy_kJ_per_mol": 860.9, "entropy_at_298_K_J_per_mol_K": 596, "strongest_harmonic_infrared_bands_[cm⁻¹,km/mol]": [[1228, 112], [1257, 114], [2930, 208], [2940, 464], [2948, 416]], "atoms_Å": "Sc 0.000 0.000 0.000; C -2.063 -0.019 2.704; C -2.836 0.037 1.402; N -2.004 -0.039 0.227; C -2.829 -0.045 -0.958; H -2.740 0.086 3.554; H -1.543 -0.975 2.815; H -1.315 0.774 2.758; H -3.436 0.963 1.382; H -3.574 -0.784 1.391; H -3.480 0.842 -1.006; H -2.224 -0.041 -1.869; H -3.491 -0.925 -1.003; C 2.432 1.678 -1.646; C 1.849 0.576 -2.506; N 0.756 -0.100 -1.861; C 0.158 -1.084 -2.726; H 2.785 1.286 -0.689; H 3.269 2.166 -2.148; H 1.680 2.446 -1.436; H 1.515 1.006 -3.465; H 2.648 -0.139 -2.770; H 0.888 -1.833 -3.071; H -0.639 -1.638 -2.212; H -0.296 -0.641 -3.627; C 1.201 -1.826 1.499; C 1.627 -0.554 2.226; N 1.151 0.609 1.529; C 1.570 1.837 2.132; H 0.105 -1.943 1.474; H 1.604 -1.855 0.475; H 1.569 -2.723 1.994; H 1.250 -0.597 3.263; H 2.728 -0.556 2.303; H 1.202 1.947 3.165; H 1.198 2.694 1.564; H 2.668 1.930 2.176"}}, {"species": "Sc(NEtMe)2", "name": "bis(ethylmethylamido)scandium", "formula": "C6H16N2Sc", "spin": "doublet", "⟨S²⟩_in_ωB97M-V": 0.751, "starts_relaxed": {"by the learned potential": 32, "by DFT, until clearly higher": 3}, "in_PBE0-D3(BJ)": {"bonds_to_the_centre": [{"ligand": "NEtMe", "count": 2, "distances_Å": {"Sc–N": 1.964}, "bond_order": 0.95, "relaxed_force_constant_N_per_m": 280, "ligand's_intrinsic_charge_e": -0.39}], "angles_degrees": {"N–Sc–N": [128]}, "centre's_charge_e": {"intrinsic": 0.78, "Bader": 1.34}, "centre's_intrinsic_spin_population": 0.97, "dipole_moment_D": 0.19, "highest_filled_level_eV": -3.9, "orbital_gap_eV": 2.49, "zero_point_energy_kJ_per_mol": 573.8, "entropy_at_298_K_J_per_mol_K": 487, "strongest_harmonic_infrared_bands_[cm⁻¹,km/mol]": [[588, 93], [1280, 114], [2948, 135], [2967, 257], [2992, 128]], "atoms_Å": "Sc 0.000 0.000 0.000; C 0.789 -3.028 2.189; C 0.314 -1.581 2.207; N -0.761 -1.270 1.290; C -2.007 -1.901 1.621; H -0.006 -3.708 2.497; H 1.108 -3.315 1.185; H 1.629 -3.168 2.874; H 1.187 -0.940 1.961; H 0.043 -1.296 3.236; H -2.312 -1.677 2.655; H -1.973 -2.994 1.525; H -2.798 -1.545 0.960; C -3.196 -0.027 -1.481; C -2.186 0.851 -2.185; N -0.904 0.833 -1.538; C 0.058 1.678 -2.206; H -2.856 -1.066 -1.453; H -4.159 -0.003 -1.993; H -3.353 0.309 -0.453; H -2.572 1.883 -2.233; H -2.086 0.524 -3.233; H 0.245 1.366 -3.244; H -0.248 2.734 -2.223; H 1.036 1.648 -1.695"}}, {"species": "NEtMe", "name": "ethylmethylaminyl radical", "formula": "C3H8N", "smiles": "CC[N]C", "spin": "doublet", "⟨S²⟩_in_ωB97M-V": 0.754}], "run_times": ["search over shapes, conformers and spins, with the learned potential OrbMol-v2, 3 runs (12 to 37 atoms): 22 to 328 s each on 4 vCPUs (AMD EPYC, Intel Xeon).", "PBE0-D3(BJ) relaxations and vibrations, in the DFT code (37 atoms): 733 s on 16 vCPUs (AMD EPYC).", "single points in four functionals, with PBE0's charges and bond orders, in the DFT code (37 atoms): 299 s on 16 vCPUs (AMD EPYC).", "PBE0-D3(BJ) relaxations and vibrations, in the DFT code (25 atoms): 935 s on 8 vCPUs (AMD EPYC).", "single points in four functionals, with PBE0's charges and bond orders, in the DFT code (25 atoms): 625 s on 8 vCPUs (AMD EPYC).", "PBE0-D3(BJ) relaxations and vibrations, in the DFT code (12 atoms): 32 s on 4 vCPUs (AMD EPYC).", "single points in four functionals, with PBE0's charges and bond orders, in the DFT code (12 atoms): 47 s on 4 vCPUs (AMD EPYC).", "CCSD(T) in a triple-zeta basis, and MP2 in a quadruple-zeta one, in the DFT code, 2 runs (25 to 37 atoms): 73 to 74 s each on one H200.", "CCSD(T) in a triple-zeta basis, and MP2 in a quadruple-zeta one, in the DFT code (12 atoms): 94 s on 8 vCPUs (AMD EPYC).", "PBE0-D3(BJ) single points of the two unrelaxed fragments, in the DFT code (25 atoms): 26 s on 8 vCPUs (AMD EPYC)."]}